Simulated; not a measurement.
{"formula": "Ba3Cu3Ga8", "space_group": "Immm", "property": "Bader charges", "method": {"name": "r²SCAN, with Bader's analysis of the density", "program": "our DFT code", "known_error": "In our tests on over 100 crystals, our DFT code's and VASP's mean charges of an element differed by 0.01 e in the median, and by about 0.3 e at most, in perchlorates, where our DFT code's match a calculation with all the electrons."}, "notes": ["Sites are numbered by element in the order of the structure's list, and are given only where an element's atoms differ by 0.05 e or more.", "A Bader charge is not an oxidation state: in a salt it's usually smaller, and in an alloy it also counts how the atoms share the space.", "Our own script averages the atoms' charges, and gives any maximum of the density on a bond between two like atoms of a non-metal or metalloid to those atoms.", "Electrons between the atoms, as in an electride, count as an atom's unless the density has a maximum there."], "values": {"mean_charges_e": {"Ba": 1.16, "Cu": -0.32, "Ga": -0.31}, "charges_of_unlike_sites_e": {"Ba1": 1.2, "Ba2": 1.14, "Ga1": -0.24, "Ga2": -0.39}, "mean_basin_volumes_Å3": {"Ba": 27.1, "Cu": 17.8, "Ga": 21.6}}, "structure": {"cell": {"a": 4.31, "b": 11.598, "c": 12.311}, "sites": [["Ba", "2a", 0, 0, 0], ["Ba", "4i", 0, 0, 0.2945], ["Cu", "2d", 0.5, 0, 0.5], ["Cu", "4h", 0, 0.217, 0.5], ["Ga", "8l", 0, 0.3057, 0.1089], ["Ga", "8l", 0, 0.3178, 0.3251]], "relaxed_in": "r²SCAN", "starting_structure": "a calculated one from the Alexandria database"}, "ground_state": {"method": "r²SCAN", "program": "our DFT code", "energy_above_hull_meV_per_atom": 107, "magnetic_order": "none"}, "run_times": {"this_property": ["Our DFT code, r²SCAN single point with Bader charges (14 atoms, 288 k-points): 47 s on 16 vCPUs (Intel Xeon)."]}}